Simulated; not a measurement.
{"step": "a step that breaks Si100–H238 and O192–H239 and forms Si100–H239 and O192–H238, which the search gave in place of Si–H + H on an anion → bare Si + H₂, in a cell of charge +1", "site": "a dangling bond on Si, backed by three Si", "place": "0.6 Å into the Si from interface 1, the upper (001) face of Si under HfO₂", "stack": "HfO₂ on Si(001)", "model": "The clean cell has 237 atoms and is 10.9 × 10.9 Å in the plane. It repeats 17 Å of Si and 14 Å of amorphous HfO₂, with no vacuum. The cell is a periodic stack of 17 Å of Si(001), at its own r²SCAN lattice in the plane, and 14 Å of amorphous HfO₂, of about 10.0 g/cm³. The channel's two faces have 24 Si–O and 4 Si–H bonds, and 2 Si–Si between their own atoms. The film has just enough oxygen to close every shell. The learned potentials NEP89 and PET-MAD melted the film and cooled it over about 160 ps, with restraints that kept the faces' chosen bonds, the layers and a small dipole, and kept it from crystallising. It was chosen from several such quenches for a clean gap and a weak field in the channel, in r²SCAN. r²SCAN made and undid 24 defects in it, to let it settle, and relaxed its atoms and its period. A real interface has many local structures, and this is only one model.", "method": "Plane-wave PAW DFT in our DFT code, with waves that fade out about a cutoff of 510 eV and end at 561, the one k-point (¼, ¼, ¼) and 0.01 eV of Gaussian smearing. A model of springs sketched routes for this step, with its possible partners and the sides from which they meet. A learned potential followed those, and proposed 4 routes. The meta-GGA r²SCAN took a single point at each one's top, and relaxed the ends of each, with all atoms free in a fixed lattice. It ran a climbing-image nudged elastic band of five inner images on 2 of them, and the one with about the lowest top is given, with a preference for the named bonds and for low ends. The screened hybrid HSE06 then relaxed that route's ends and band again. The values in the double range-separated hybrid HISS are single points on HSE06's structures. A charge's periodic images are removed by this study's own solution of Komsa and Pasquarello's model for layered dielectrics. A band edge is the bulk's in the same functional, lined up by the potential in its layer. Every functional's start, top and end were solved with a search for lower electronic states. This is one step at one site of one model, and another mechanism can be lower. The energies have no vibrations, tunnelling or temperature.", "known_errors": "Against 10 measured activation energies of H₂'s reaction with dangling bonds and of the H's loss, with zero-point terms, HSE06 was 0.35 eV off on average (16% of their size). That missed our marks, but beat predicting no change between like cases. The others' mean misses were: HISS 0.36 eV (17%), r²SCAN 0.39 eV (18%). At the Si and Ge of a channel, its barriers counted from H₂ in the gas were on average 0.33 eV too low (21%), and its energies to free an H atom 0.48 eV too high (18%). Some of the measured barriers count from H₂ dissolved in the oxide, which could move that first error by 0.1 eV (6%) either way. Those are all in Si, SiGe, SiC or SiO₂, and no other material's, passivant's or step's energy was checked. This stack's HSE06 barrier for holes from Si into amorphous HfO₂, as a mean over its interfaces, is 0.20 eV (8%) under the median of 6 laboratories' measurements, which span 0.6 eV. This stack's HSE06 barrier for electrons from the valence edge of Si into amorphous HfO₂, as a mean over its interfaces, is 0.07 eV (2%) under one laboratory's measurement. In 162 cases drawn at random, a wider search from another seed found a top over 0.1 eV lower in r²SCAN for 11, by up to 1.05 eV (65% of its barrier). In 124 cases, VASP's r²SCAN barrier on the same structures differed by 0.01 eV on average (0.9%). A site alone was relaxed once from the clean stack's structure, with no search for lower forms. ", "notes": ["The path was begun for the named step, so a more direct one between these ends can be much lower.", "In HSE06 the step between the relaxed ends differs from its name, as O192–H238 also forms and H238–H239 is parted at both ends.", "In r²SCAN the end lies under 0.03 eV below the top, and so is hardly a minimum.", "In r²SCAN another route's start, with the reactants placed otherwise, lies 0.09 eV under this one's, so the barrier from there is that much higher.", "The two paths differ in whether Si100–H239, O192–H238 and H238–H239 change, so some of the functionals' spread may come from that.", "HSE06's end relaxed to another structure than r²SCAN's, with an atom over 0.7 Å away, so their reaction energies and the barriers from there can't be compared."], "conventions": "The reaction energy is the end's less the start's. Each is this route's own local minimum, with the reactants or the products side by side, and their lowest form can lie well under it. Atoms keep their numbers in the clean stack, but for added ones and the site's own H, which follow those, and z runs across the layers. Each near atom is given in one periodic image, so a bond may cross the cell's edge. An IAO charge is an atom's charge in our DFT code's intrinsic atomic orbitals. This thin cell's gap is wider than the bulk's, so it can hold a carrier on atoms that it would leave in a thick layer.", "bonds_in_HSE06": {"broken": ["Si100–H238", "O192–H239"], "formed": ["Si100–H239", "O192–H238"]}, "barrier_eV": {"HSE06": 1.46, "HISS": 1.55, "r²SCAN": 1.33}, "reverse_barrier_eV": {"HSE06": 1.46, "HISS": 1.54, "r²SCAN": 0.02}, "reaction_energy_eV": {"HSE06": 0.0, "HISS": 0.0, "r²SCAN": 1.31}, "eV over the neutral dangling bond alone, H₂ in the gas and a hole at the valence edge of Si": {"start": {"HSE06": -1.42, "HISS": -1.69, "r²SCAN": -1.01}, "top": {"HSE06": 0.05, "HISS": -0.14, "r²SCAN": 0.32}, "end": {"HSE06": -1.42, "HISS": -1.69, "r²SCAN": 0.3}}, "agreement_of_the_functionals": "The hybrids' path and the others' join different structures, so their values can't be compared.", "paths": {"HSE06": {"distance_along_it_angstrom": [0.0, 0.68, 1.39, 2.11, 2.89, 3.7, 4.39], "uncorrected_energy_eV": [0.0, 0.3, 1.32, 1.44, 1.35, 0.56, 0.0], "lengths_angstrom": {"Si100–H238": [1.5, 1.52, 1.78, 1.88, 1.91, 2.25, 2.53], "Si100–H239": [2.53, 2.35, 2.0, 1.96, 1.84, 1.57, 1.5], "O192–H238": [2.35, 2.27, 2.58, 2.69, 2.06, 1.14, 0.98], "O192–H239": [0.98, 1.03, 1.84, 2.41, 2.66, 2.26, 2.35], "H238–H239": [1.5, 1.26, 0.81, 0.78, 0.8, 1.15, 1.5]}}, "r²SCAN": {"distance_along_it_angstrom": [0.0, 0.46, 0.89, 1.3, 1.85, 2.32, 3.04], "uncorrected_energy_eV": [0.0, 0.07, 0.67, 1.18, 1.3, 1.33, 1.31], "lengths_angstrom": {"Si100–H238": [1.5, 1.5, 1.59, 1.76, 2.06, 2.46, 2.46], "O192–H239": [0.98, 0.99, 1.21, 1.7, 2.05, 2.23, 2.76], "H238–H239": [1.5, 1.4, 1.08, 0.84, 0.78, 0.76, 0.75]}}}, "hydrogen's_vibrations_in_r²SCAN": {"moving_atoms_with_all_others_held": ["H238", "H239"], "harmonic_modes_per_cm": {"start": [531, 688, 803, 911, 2119, 3292], "top": ["106i", 233, 278, 495, 557, 4163], "end": [214, 258, 340, 452, 507, 4209]}, "zero_point_energy_to_add_eV": {"barrier": {"H": -0.162, "D": -0.115}, "reverse_barrier": {"H": -0.016, "D": -0.011}, "reaction_energy": {"H": -0.147, "D": -0.104}}}, "rates": {"about": "Estimates as (kT/h) exp(−barrier/kT), with any zero-point term above, and with no entropy or tunnelling. They are for atoms that already lie as at that end, so the supply of a reactant isn't in them. A barrier under 0.15 eV has none, nor has a path with no top between its ends, or an end that is held or that lies over a dip. The isotope ratio is from the harmonic partition functions of the modes above. An error of 0.1 eV is a factor of 18 at 125 °C, and of 6 at 400 °C.", "forward at 125 °C": {"log10_per_second": {"HSE06": -3.5, "HISS": -4.7, "r²SCAN": -1.9}, "rate_over_that_with_D_for_every_moving_H": 2.8}, "forward at 400 °C": {"log10_per_second": {"HSE06": 3.4, "HISS": 2.8, "r²SCAN": 4.4}, "rate_over_that_with_D_for_every_moving_H": 1.8}, "reverse at 125 °C": {"log10_per_second": {"HSE06": -5.4, "HISS": -6.4}, "rate_over_that_with_D_for_every_moving_H": 1.5}, "reverse at 400 °C": {"log10_per_second": {"HSE06": 2.3, "HISS": 1.7}, "rate_over_that_with_D_for_every_moving_H": 1.4}}, "electrons_in_HSE06": {"gap of Si, eV": 1.13, "start": {"iao_charges": {"H238": -0.11, "H239": 0.37, "Si100": 0.03, "O192": -0.78}}, "top": {"iao_charges": {"H238": 0.1, "H239": 0.1, "Si100": 0.19, "O192": -0.85}, "localised orbitals over the valence edge of Si": [{"eV": 1.08, "spin": "both", "filling": 0.0, "largest_shares": {"Si100": 0.18, "Si84": 0.05, "Si91": 0.04, "Si74": 0.04}}]}, "end": {"iao_charges": {"H238": 0.37, "H239": -0.11, "Si100": 0.03, "O192": -0.78}}}, "ends_in_HSE06": {"start": [{"atom": "H238", "bonds_angstrom": {"Si100": 1.497}}, {"atom": "H239", "bonds_angstrom": {"O192": 0.976}}, {"atom": "Si100", "bonds_angstrom": {"H238": 1.497, "Si91": 2.339, "Si92": 2.367, "Si99": 2.397}, "bond_angles_degrees": [102.3, 104.5, 108.7, 111.2, 113.1, 116.6]}, {"atom": "O192", "bonds_angstrom": {"H239": 0.976, "Hf182": 2.259, "Hf154": 2.282, "Hf224": 2.323}, "bond_angles_degrees": [89.1, 105.4, 111.8, 113.1, 116.3, 119.0]}], "end": [{"atom": "H238", "bonds_angstrom": {"O192": 0.976}}, {"atom": "H239", "bonds_angstrom": {"Si100": 1.496}}, {"atom": "Si100", "bonds_angstrom": {"H239": 1.496, "Si91": 2.339, "Si92": 2.366, "Si99": 2.396}, "bond_angles_degrees": [102.3, 104.5, 108.8, 111.2, 113.1, 116.6]}, {"atom": "O192", "bonds_angstrom": {"H238": 0.976, "Hf182": 2.259, "Hf154": 2.283, "Hf224": 2.322}, "bond_angles_degrees": [89.1, 105.3, 111.8, 113.2, 116.2, 119.0]}]}, "near_atoms_in_HSE06_angstrom": {"start": {"H239": [1.34, -0.59, 0.55], "H238": [0.1, -0.17, -0.18], "Si100": [0.02, -0.64, -1.6], "O192": [1.89, -0.38, 1.34], "O164": [-0.24, 2.09, 1.38], "Hf224": [1.77, 1.93, 1.55], "Si91": [-0.82, 1.21, -2.77], "Si99": [-1.61, -2.39, -1.46], "O110": [-1.95, -2.79, 0.07], "O112": [3.05, 1.65, -0.2], "O210": [-0.41, -0.56, 3.46], "Si92": [2.0, -1.52, -2.55], "Hf182": [1.35, -1.67, 3.11], "O150": [1.03, 1.88, 3.47], "Hf154": [4.11, -0.19, 0.86], "O114": [3.78, -2.43, 0.36], "Si103": [3.21, -3.02, -1.06], "O132": [3.53, 1.46, 2.43], "Si83": [-2.14, -0.08, -4.22], "O193": [2.49, -0.53, 4.12], "Si84": [0.7, -2.82, -4.07], "O214": [2.89, -3.16, 2.94], "O191": [4.59, -1.09, 2.56]}, "top, those over 0.1 Å from the start": {"H239": [0.0, 0.0, 0.0], "H238": [-0.35, -0.7, 0.04], "Si100": [-0.02, -0.74, -1.81], "O192": [1.94, -0.32, 1.39], "Hf224": [1.76, 1.81, 1.58], "Si99": [-1.69, -2.46, -1.47], "Hf182": [1.42, -1.6, 3.01]}, "end, those over 0.1 Å from the start": {"H239": [0.09, -0.18, -0.18], "H238": [1.33, -0.6, 0.56]}}, "other_routes_in_r²SCAN": ["Its top lies 0.02 eV over the given one's."], "run_times": ["r²SCAN relaxation in our DFT code (237 atoms): 120 s on 16 vCPUs (AMD EPYC).", "r²SCAN single point with a search for lower states in our DFT code, 5 runs (236 to 238 atoms): 216 to 1,306 s each on 16 vCPUs (AMD EPYC, Intel Xeon, Intel Xeon 6975P-C).", "sketches of the reaction's routes from a model of springs: 3 s on 2 vCPUs (Intel Xeon).", "searches for saddles and their ends with a learned potential, and not DFT (238 atoms): 33 s on one shared H100.", "r²SCAN single point in our DFT code, 4 runs (238 atoms): 67 to 107 s each on 16 vCPUs (AMD EPYC, AMD EPYC 9755, Intel Xeon 6975P-C).", "r²SCAN relaxation of a reaction's end in our DFT code, 9 runs (236 to 238 atoms): 142 to 397 s each on 16 vCPUs (AMD EPYC, Intel Xeon).", "r²SCAN elastic band in our DFT code, 2 runs (238 atoms): 2,244 to 6,003 s each on 16 vCPUs (Intel Xeon).", "HSE06 relaxation in our DFT code (237 atoms): 712 s on 16 vCPUs (AMD EPYC).", "HSE06 single point with a search for lower states in our DFT code (237 atoms): 1,194 s on 32 vCPUs (AMD EPYC).", "HSE06 relaxation of a reaction's end in our DFT code, 2 runs (238 atoms): 20 to 43 s each on one H100.", "HSE06 elastic band in our DFT code (238 atoms): 158 s on one H100.", "HSE06 single point with a search for lower states in our DFT code, 3 runs (238 atoms): 62 to 63 s each on one H100.", "HSE06 relaxation of a reaction's end in our DFT code (236 atoms): 35 s on one H200.", "HSE06 single point with a search for lower states in our DFT code (236 atoms): 48 s on one H200.", "HISS single point with a search for lower states in our DFT code, 3 runs (238 atoms): 79 s each on one H100.", "HISS single point with a search for lower states in our DFT code (237 atoms): 1,365 s on 32 vCPUs (AMD EPYC).", "HISS single point with a search for lower states in our DFT code (236 atoms): 64 s on one H200.", "r²SCAN displacements of hydrogen in our DFT code, 3 runs (238 atoms): 549 to 690 s each on 16 vCPUs (Intel Xeon)."]}